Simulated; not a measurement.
{"formula": "Ca3Si8P14", "space_group": "P2_1/c", "property": "orbital make-up of the electronic states", "method": {"name": "r²SCAN, with Löwdin's projections of the states", "program": "our DFT code", "known_error": "In our tests on 61 crystals, our DFT code and VASP agreed within 0.05 eV on a centre and 1 point on a share nine times in ten, but another choice of orbitals often changes a share by 10 to 60% of itself, and typically moves a centre by 0.1 eV, or by 0.3 for an early metal's d and 0.7 for a metal's p."}, "notes": ["Our DFT code projects the states on free atoms' orbitals, made orthogonal by Löwdin's method, and our own script averages over energy, so counts and shares are approximate.", "A shell's centre is the mean energy of the middle 80% of its filled states, over all its element's atoms, and its marks are the means around their 10% and 90% points. Its count includes its share of the bonds, so a formally empty shell has one too.", "Energies are from the valence-band top, and states are counted down to −17 eV. A shell may have gaps between its marks, so its centre is a mean and needn't be a level. Weight in a distant band can pull a mark far out, and the centre too.", "The shares of the highest filled and the lowest empty state are means over any states that are degenerate with them. Those within 0.3 eV can differ, since a flatter band nearby can outweigh that state.", "The rest of the states lies in shells that aren't named, such as most elements' outer s, or in no orbital, as between the atoms. Most metals' empty p shells aren't projected on, so their neighbours' counts and shares take in part of that weight.", "The empty d shell of Ca is projected on for the shares, and not for the counts.", "The d shell of Ca is wide enough to take in part of the neighbours' states, so its weight in the filled states can be too high.", "The remaining notes are on the crystal's structure and ground state.", "The gap in r²SCAN is typically 20 to 30% too narrow, by our tests."], "values": {"filled_shells": {"Si 3p": {"electrons_per_atom": 2.5, "centre_eV": null, "lower_mark_eV": null, "upper_mark_eV": -1.9}, "P 3p": {"electrons_per_atom": 3.8, "centre_eV": -3.39, "lower_mark_eV": -7.7, "upper_mark_eV": -0.9}}, "shares_within_0.3_eV_of_the_valence_band_top_percent": {"P 3p": 79, "Si 3p": 8, "Ca 3d": 4, "the rest": 10}, "shares_within_0.3_eV_of_the_conduction_band_bottom_percent": {"Si 3p": 28, "P 3p": 25, "Ca 3d": 12, "the rest": 34}, "shares_of_the_highest_filled_state_percent": {"P 3p": 82, "Si 3p": 7, "Ca 3d": 1, "the rest": 10}, "shares_of_the_lowest_empty_state_percent": {"Si 3p": 30, "P 3p": 23, "Ca 3d": 14, "the rest": 33}}, "structure": {"cell": {"a": 12.176, "b": 13.566, "c": 6.248, "beta": 90.85}, "sites": [["Ca", "2a", 0, 0, 0], ["Ca", "4e", 0.3322, 0.1542, 0.8254], ["Si", "4e", 0.0834, 0.1872, 0.4632], ["Si", "4e", 0.111, 0.6859, 0.0417], ["Si", "4e", 0.3476, 0.5467, 0.8833], ["Si", "4e", 0.3499, 0.6879, 0.3829], ["P", "4e", 0.141, 0.0537, 0.6422], ["P", "4e", 0.1458, 0.1786, 0.129], ["P", "4e", 0.1628, 0.5471, 0.8732], ["P", "4e", 0.167, 0.6736, 0.3871], ["P", "4e", 0.4088, 0.1031, 0.2876], ["P", "4e", 0.4174, 0.5535, 0.2241], ["P", "4e", 0.4244, 0.6795, 0.7165]], "relaxed_in": "r²SCAN", "starting_structure": "a calculated one from the Materials Project"}, "ground_state": {"method": "r²SCAN", "program": "our DFT code", "energy_above_hull_meV_per_atom": 0, "magnetic_order": "none"}, "notes_on_the_results": {"notes": ["Part of Si 3p lies far down, among the s bands, which pull its lower mark down to −11.8 eV, and can pull its centre too, which comes out at −5.50 eV, so neither is given as a value."]}, "run_times": {"this_property": ["Our DFT code, r²SCAN single point with density of states, 2 runs (50 atoms, 36 k-points, 180-point k-mesh for the density of states): 1.9 to 2.0 min each on 16 vCPUs (AMD EPYC).", "Of these, the runs added for the analysis of the shells (methods run: r²SCAN) used 31 vCPU-minutes.", "Of these, the runs added for the analysis of the band edges (methods run: r²SCAN) used 32 vCPU-minutes.", "A calculation may also rest on runs that weren't added for it."]}}